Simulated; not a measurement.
{"formula": "BaNi2SbAs", "space_group": "P4/nmm", "property": "orbital make-up of the electronic states", "method": {"name": "r²SCAN, with Löwdin's projections of the states", "program": "our DFT code", "known_error": "In our tests on 61 crystals, our DFT code and VASP agreed within 0.05 eV on a centre and 1 point on a share nine times in ten, but another choice of orbitals often changes a share by 10 to 60% of itself, and typically moves a centre by 0.1 eV, or by 0.3 for an early metal's d and 0.7 for a metal's p."}, "notes": ["Our DFT code projects the states on free atoms' orbitals, made orthogonal by Löwdin's method, and our own script averages over energy, so counts and shares are approximate.", "A shell's centre is the mean energy of the middle 80% of its filled states, over all its element's atoms, and its marks are the means around their 10% and 90% points. Its count includes its share of the bonds, so a formally empty shell has one too.", "Energies are from the Fermi level, and states are counted down to −12 eV, or −17 for Ba 5p, Sb 5s, Sb 5p, As 4s and As 4p. A shell may have gaps between its marks, so its centre is a mean and needn't be a level. Weight in a distant band can pull a mark far out, and the centre too.", "Densities of states are of both spins, and are converged to about 5%, except beside narrow peaks and in dips. Those at the Fermi level are averaged over about 0.1 eV, so beside a steep edge they take in its tail.", "The rest of the states lies in shells that aren't named, such as most elements' outer s, or in no orbital, as between the atoms. Most metals' empty p shells aren't projected on, so their neighbours' counts and shares take in part of that weight.", "The empty d shell of Ba is projected on for the shares, and not for the counts.", "The d shell of Ba is wide enough to take in part of the neighbours' states, so its weight at the Fermi level can be too high.", "These states are calculated without spin–orbit coupling, which would split Ba 5p and Sb 5p."], "values": {"filled_shells": {"Ba 5p": {"electrons_per_atom": 6.0, "centre_eV": -13.13, "lower_mark_eV": -13.6, "upper_mark_eV": -11.2}, "Ni 3d": {"electrons_per_atom": 8.9, "centre_eV": -1.69, "lower_mark_eV": -3.1, "upper_mark_eV": -0.7}, "Sb 5s": {"electrons_per_atom": 1.7, "centre_eV": -9.63, "lower_mark_eV": -10.9, "upper_mark_eV": -6.9}, "Sb 5p": {"electrons_per_atom": 4.1, "centre_eV": -3.11, "lower_mark_eV": -4.9, "upper_mark_eV": -0.7}, "As 4s": {"electrons_per_atom": 1.8, "centre_eV": -11.13, "lower_mark_eV": -13.5, "upper_mark_eV": -6.7}, "As 4p": {"electrons_per_atom": 3.9, "centre_eV": -3.4, "lower_mark_eV": -6.5, "upper_mark_eV": -0.9}}, "states_at_the_fermi_level_per_eV_per_atom": 0.67, "mean_states_per_eV_per_atom_in_ranges_from_the_fermi_level": {"−1.5 to 0 eV": 1.22, "−0.3 to 0 eV": 0.68, "0 to 0.3 eV": 0.59, "0 to 1.5 eV": 0.38}, "shares_at_the_fermi_level_percent": {"Ni 3d": 49, "Sb 5p": 18, "Ba 5d": 14, "As 4p": 11, "As 4s": 2, "Sb 5s": 1, "the rest": 6}, "states_at_the_fermi_level_per_eV_per_atom_of_its_element": {"Ba 5d": 0.46, "Ni 3d": 0.81, "Sb 5s": 0.023, "Sb 5p": 0.6, "As 4s": 0.064, "As 4p": 0.36}}, "structure": {"origin_choice": 2, "cell": {"a": 4.47, "c": 10.268}, "sites": [["Ba", "2c", 0.25, 0.25, 0.2611], ["Ni", "2a", 0.75, 0.25, 0], ["Ni", "2c", 0.25, 0.25, 0.5949], ["Sb", "2c", 0.25, 0.25, 0.8764], ["As", "2b", 0.75, 0.25, 0.5]], "relaxed_in": "r²SCAN", "starting_structure": "a calculated one from the Open Quantum Materials Database"}, "ground_state": {"method": "r²SCAN", "program": "our DFT code", "energy_above_hull_meV_per_atom": 93, "magnetic_order": "none"}, "notes_on_the_results": {"notes": ["Within 1.5 eV of the Fermi level the density of states, per eV and atom and averaged over about 0.1 eV, is highest (3.52) at the lower end of that range. Within 1.5 eV of the Fermi level it is lowest (0.21) at the upper end of that range."]}, "run_times": {"this_property": ["Our DFT code, r²SCAN single point with density of states, 2 runs (10 atoms, 256 k-points, 1,575-point k-mesh for the density of states): 27 to 29 s each on 16 vCPUs (Intel Xeon).", "Of these, the runs added for the analysis of the shells (methods run: r²SCAN) used 7.7 vCPU-minutes.", "Of these, the runs added for the analysis of the Fermi level (methods run: r²SCAN) used 7.2 vCPU-minutes.", "A calculation may also rest on runs that weren't added for it."]}}